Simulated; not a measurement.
{"material": "Fe(110) on AlF₃(11−20) (rhombohedral trifluoride structure)", "family": "metal films on oxides and halides", "design": {"metal": "Fe(110)", "substrate": "AlF3(11-20)"}, "interface": "Fe(110) on AlF₃(11−20) (rhombohedral trifluoride structure)", "metal_structure": "bcc", "model": "A clean film on a clean face, at 0 K. It is strained to a common cell with at least six of its atoms to a layer, and never to a smaller one or a multiple of that, even where the two lattices match, so it usually meets the face at many different sites. The work of adhesion is the work to part them, or twice the metal's surface energy if that is less. The contact angle follows from it by the Young–Dupré equation.", "method": "r²SCAN+rVV10 with PAW at 450 eV, in the DFT code. The learned potential PET-MAD searched for the face's reconstruction and the film's placing, and DFT relaxed the lowest that it found, with the ceramic's lower half held and the film's outer layers rigid. There is no dipole correction. Each material's crystal and surface energy, and an insulator's band edges, were calculated once beforehand, and aren't among this design's timed runs.", "check_against_measurements": {"summary": "The work of adhesion was compared with published wetting, mostly read at second hand (Harding 1970, Ogino 1973, Li 1992, Gladkikh 2015, and others). Nearly all is of liquid drops, whose works were divided by 0.78, the median ratio of the liquids' measured tensions to the calculated surface energies. On 46 pairs, changes were 0.73 J/m² off, against 0.84 for predicting none, but changes of substrate alone were no better than predicting none, and Fe, Co and Ni on silica came out about 1 J/m² too low. So the least change is supported only for a change of metal. A single contact angle, fitted to all pairs, does better, at 0.60. Pairs that reacted in the laboratory were left out, though some are allowed here, such as Ti on MgO. The angle was not scored, and the height and the barrier are unchecked. Three pairs that were found later, on Y₂O₃ and BaTiO₃, were missed by 0.4 to 0.6 J/m², and leave those figures nearly as they are. Only 16 of the listed crystals were compared, so the rest are unchecked, as are films of Sb, Bi and compounds.", "properties": {"work of adhesion": {"bar": "missed, with an error in a change of 0.73 J/m² where at most 0.45 was allowed, and 73% of signs right where 80% were needed", "least_change_taken_as_resolved": "0.8 J/m²"}}, "failed": {"a work of adhesion's change between two substrates": "an error in a change of 0.68 J/m², against a bar of 0.45 and 0.60 for predicting no change"}}, "warnings": ["PET-MAD has no spin and distorts iron films, so this placing is little better than random. A defect left in the film can lower the work by about 0.25 J/m².", "The pair was screened for reactions by a potential with no spin, which can miss this metal's."], "work_of_adhesion_J_per_m2": 0.59, "work_to_part_J_per_m2": 0.59, "work_to_part_before_sides_relax_J_per_m2": 1.16, "work_to_part_by_PET_MAD_J_per_m2": 0.51, "given_back_as_sides_relax_J_per_m2": {"film": 0.05, "ceramic": 0.52}, "contact_angle_degrees": 142, "metal_surface_energy_J_per_m2": 2.84, "ceramic_surface_energy_mean_of_both_faces_J_per_m2": 1.27, "first_layer_above_highest_ceramic_atom_angstrom": 2.11, "first_layer_to_nearest_ceramic_atom": {"Fe–F": {"least_angstrom": 2.0, "mean_angstrom": 2.69, "film_atoms": 6, "film_atoms_near_the_least": 2, "near_means_within_angstrom": 0.35}, "Fe–Al": {"least_angstrom": 3.16, "mean_angstrom": 3.35, "film_atoms": 6, "film_atoms_near_the_least": 5, "near_means_within_angstrom": 0.35}}, "in_the_top_angstrom_of_a_cell_of_the_bare_face": "3 F", "area_angstrom2": 34.6, "film_principal_strains": [0.0314, -0.0289], "angle_as_laid_between_film_shortest_in_plane_bond_and_face_shortest_repeat_degrees": 0.0, "k_mesh": [5, 4, 1], "electron_barrier_with_HSE06_edges_eV": 3.39, "ceramic_HSE06_gap_on_its_mesh_eV": 10.71, "barrier_range_over_the_middle_atoms_eV": 0.34, "barrier_definition": "The bulk's HSE06 conduction edge, lined up on the electrostatic potential at the slab's middle atoms, less the slab's r²SCAN+rVV10 Fermi level. The range is the span of those atoms' line-ups. That span is between single sites of a thin, relaxed slab, and isn't the mean's error. In 173 test designs the innermost atoms alone moved the mean by at most about 0.25 eV.", "bulk_HSE06_and_r2SCAN_edges_seconds_on_16_CPUs": 45, "crystals": ["AlF₃ is indexed in R-3c, with a = 4.802 Å, c = 12.491 Å, as DFT relaxed it. It started from the Crystallography Open Database's entry 1000467, which PET-MAD relaxed first."], "structure_relaxed_by_PET_MAD": {"cell_angstrom": [[0.284, 4.994, 0.0], [-6.934, 0.0, 0.0], [0.0, 0.0, 27.893]], "elements": ["F", "F", "F", "Al", "Al", "F", "F", "F", "F", "F", "F", "Al", "Al", "F", "F", "F", "F", "F", "F", "Al", "Al", "F", "F", "F", "F", "F", "F", "Al", "Al", "F", "F", "F", "Fe", "Fe", "Fe", "Fe", "Fe", "Fe", "Fe", "Fe", "Fe", "Fe", "Fe", "Fe", "Fe", "Fe", "Fe", "Fe", "Fe", "Fe", "Fe", "Fe", "Fe", "Fe", "Fe", "Fe"], "positions_angstrom": [[-3.936, 0.872, 5.5], [-6.182, 4.122, 5.5], [-1.734, 0.0, 6.392], [-6.637, 4.937, 6.85], [-3.481, 0.057, 6.85], [-4.917, 4.994, 7.476], [-0.208, 1.531, 7.646], [-2.976, 3.464, 7.646], [-0.15, 3.963, 8.249], [-3.035, 1.031, 8.248], [-5.059, 2.497, 8.707], [-3.332, 2.525, 9.167], [-6.786, 2.47, 9.167], [-1.592, 2.497, 9.636], [-6.526, 0.996, 10.129], [-3.591, 3.998, 10.129], [-3.727, 1.528, 10.647], [-6.4, 3.475, 10.647], [-1.441, 5.019, 11.124], [-6.639, 4.974, 11.592], [-3.463, 0.022, 11.556], [-5.185, -0.021, 12.069], [-0.255, 1.513, 12.503], [-2.839, 3.475, 12.447], [-0.094, 3.967, 13.105], [-3.102, 0.984, 13.09], [-5.013, 2.534, 13.524], [-3.285, 2.57, 13.886], [-6.736, 2.416, 14.008], [-1.586, 2.384, 14.452], [-3.513, 4.009, 14.816], [-6.375, 0.851, 14.714], [-3.455, 4.094, 16.798], [-3.446, 6.579, 16.953], [-5.906, 6.158, 16.658], [-8.106, 5.069, 16.777], [-6.079, 3.644, 16.729], [-7.996, 7.6, 16.724], [-2.744, 2.873, 18.569], [-2.566, 5.321, 18.567], [-5.026, 4.843, 18.467], [-7.395, 3.803, 18.536], [-4.981, 7.326, 18.499], [-7.242, 6.322, 18.523], [-3.498, 4.37, 20.375], [-3.356, 6.867, 20.375], [-5.714, 6.034, 20.375], [-8.073, 5.202, 20.375], [-5.856, 3.537, 20.375], [-7.931, 7.699, 20.375], [-2.389, 3.537, 22.393], [-2.248, 6.034, 22.393], [-4.606, 5.202, 22.393], [-6.964, 4.37, 22.393], [-4.464, 7.699, 22.393], [-6.823, 6.867, 22.393]]}, "structure_relaxed_by_DFT": {"cell_angstrom": [[0.284, 4.994, 0.0], [-6.934, 0.0, 0.0], [0.0, 0.0, 27.893]], "elements": ["F", "F", "F", "Al", "Al", "F", "F", "F", "F", "F", "F", "Al", "Al", "F", "F", "F", "F", "F", "F", "Al", "Al", "F", "F", "F", "F", "F", "F", "Al", "Al", "F", "F", "F", "Fe", "Fe", "Fe", "Fe", "Fe", "Fe", "Fe", "Fe", "Fe", "Fe", "Fe", "Fe", "Fe", "Fe", "Fe", "Fe", "Fe", "Fe", "Fe", "Fe", "Fe", "Fe", "Fe", "Fe"], "positions_angstrom": [[-3.936, 0.872, 5.5], [-6.182, 4.122, 5.5], [-1.734, 0.0, 6.392], [-6.637, 4.937, 6.85], [-3.481, 0.057, 6.85], [-4.917, 4.994, 7.476], [-0.208, 1.531, 7.646], [-2.976, 3.464, 7.646], [-0.15, 3.963, 8.249], [-3.035, 1.031, 8.248], [-5.059, 2.497, 8.707], [-3.332, 2.525, 9.167], [-6.786, 2.47, 9.167], [-1.592, 2.497, 9.636], [-6.526, 0.996, 10.129], [-3.591, 3.998, 10.129], [-3.73, 1.515, 10.62], [-6.398, 3.482, 10.623], [-1.448, 5.009, 11.109], [-6.649, 4.966, 11.596], [-3.466, 0.029, 11.581], [-5.197, -0.014, 12.056], [-0.265, 1.504, 12.48], [-2.879, 3.482, 12.447], [-0.096, 3.953, 13.066], [-3.109, 1.035, 13.053], [-5.05, 2.516, 13.541], [-3.317, 2.606, 13.934], [-6.78, 2.395, 13.987], [-1.594, 2.451, 14.409], [-3.574, 4.152, 14.714], [-6.467, 0.826, 14.732], [-3.548, 4.152, 16.718], [-3.447, 6.696, 16.977], [-5.812, 5.928, 16.712], [-8.168, 5.056, 16.868], [-5.944, 3.354, 16.879], [-8.017, 7.571, 16.903], [-2.487, 3.368, 18.882], [-2.326, 5.857, 18.897], [-4.694, 5.049, 18.838], [-7.056, 4.212, 18.873], [-4.567, 7.55, 18.895], [-6.909, 6.704, 18.868], [-3.605, 4.187, 20.91], [-3.464, 6.684, 20.91], [-5.822, 5.852, 20.91], [-8.181, 5.02, 20.91], [-5.964, 3.355, 20.91], [-8.039, 7.517, 20.91], [-2.497, 3.355, 22.929], [-2.355, 5.852, 22.929], [-4.714, 5.02, 22.929], [-7.072, 4.187, 22.929], [-4.572, 7.517, 22.929], [-6.93, 6.684, 22.929]]}, "run_times": ["search of a film's placings with PET-MAD (56 atoms): 63 s on 16 vCPUs (AMD EPYC).", "r²SCAN+rVV10 relaxation of a slab, 5 runs (24 to 56 atoms): 28 to 1,100 s each on 16 vCPUs (AMD EPYC, Intel Xeon).", "r²SCAN+rVV10 levels of a slab (56 atoms): 63 s on 16 vCPUs (AMD EPYC)."]}